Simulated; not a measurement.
{"formula": "Na2LiSc3Se6", "space_group": "C2/m", "property": "refractive index and optical absorption", "method": {"name": "r²SCAN by independent particles, moved to HSE06's gap, without excitons, local fields, phonons or spin–orbit coupling", "program": "dft", "known_error": "In our tests on 54 crystals with direct gaps over 1.2 eV, it missed the refractive index measured below the gap by 3% on average, while Abbe numbers were about a quarter too high, and absorption near the edge was often only half the measured."}, "notes": ["The onsets share the error of HSE06's gap. In our tests on 150 semiconductors to which it gave 1 to 4 eV, HSE06 missed the measured gap by 0.3 eV on average, and was up to about 1 eV too narrow in ionic ones.", "Coordinates of k are in the reciprocal axes of the conventional cell.", "The remaining notes are on the crystal's structure and ground state.", "The gap in r²SCAN is typically 20 to 30% too narrow, by our tests."], "caution": "Some of these results are doubtful; see the notes after them.", "structure": {"cell": {"a": 6.772, "b": 11.729, "c": 7.097, "beta": 108.53}, "sites": [["Na", "4g", 0, 0.3336, 0], ["Li", "2a", 0, 0, 0], ["Sc", "2d", 0, 0.5, 0.5], ["Sc", "4h", 0, 0.167, 0.5], ["Se", "4i", 0.2368, 0, 0.7261], ["Se", "8j", 0.2443, 0.3358, 0.7255]], "relaxed_in": "r²SCAN", "starting_structure": "a calculated one from the Alexandria database"}, "values": {"refractive_index_at_long_wavelengths": 2.52, "electronic_permittivity": 6.33, "refractive_index_at_589_nm": 2.75, "refractive_index_at_589_nm_by_polarisation": {"perpendicular to the ab plane": 2.54, "along b": 2.85, "along a": 2.85}, "birefringence_at_long_wavelengths": 0.199, "birefringence_at_589_nm": 0.312, "abbe_number": null, "onset_of_direct_absorption_at_1_per_μm_eV": 2.9, "onset_above_band_gap_eV": 0.74, "onset_of_direct_absorption_at_10_per_μm_eV": 3.02, "direct_absorption_at_589_nm_per_μm": 0, "efficiency_of_an_ideal_solar_cell_0.5_μm_thick_by_direct_absorption_percent": 4.1}, "ground_state": {"method": "r²SCAN", "program": "dft", "energy_above_hull_meV_per_atom": 8, "magnetic_order": "none"}, "notes_on_the_results": {"notes": ["Every transition is moved up by 0.61 eV, which makes the least direct gap 2.85 eV, as in HSE06. The band gap in HSE06 is 2.16 eV, and without phonons nothing is absorbed between the two.", "The transition across r²SCAN's least direct gap, at a point near k = (0, 0.73, 0.01), is forbidden or nearly so: its Kane energy 2|p|²/m is under 0.01 eV. The first transition at that point whose mean Kane energy is 1 eV or more lies 1.00 eV higher.", "Some polarisation reaches 1 per μm at 2.90 eV, and at 3.21 eV all of them do, a spread of 0.32 eV. The first polarisation lies along a and the last perpendicular to the ab plane, 90° apart.", "Up to 10 eV, the mean ε₂, smoothed by 0.1 eV, has peaks of 11 at 3.6 eV, 10 at 5.2 eV and 6.3 at 8.3 eV.", "The mean index rises by 0.2475 from 656 to 486 nm, for an Abbe number of 7.1, which doesn't count, since with phonons the crystal would absorb some of that light across its indirect gap.", "Sunlight (AM1.5G) offers 11.4 mA/cm² above the band gap of 2.16 eV, of which a film 500 nm thick on a mirror, with no reflection at its front, absorbs 2.5 by direct transitions. With only the radiative loss of a perfect absorber with that gap, a film's efficiency would be 4.1%. With so indirect a gap a real film also absorbs with a phonon's help, as silicon does, and could be far more efficient.", "Spin–orbit coupling, which is left out, narrows the band gap by 0.16 eV, but hardly changes the least direct one."]}, "run_times": {"this_property": ["HSE06 single point with band energies (12 atoms, 36 k-points, bands at 4 k-points): 39 s on 16 vCPUs (Intel Xeon).", "r²SCAN single point with independent-particle optics (12 atoms, 4×4×4 k-mesh, 141 bands, k·p interpolation between the k-points): 4.3 min on 4 vCPUs (Intel Xeon).", "r²SCAN single point with independent-particle optics (12 atoms, 4×4×4 k-mesh, 1 k-point for the optics, 36 empty bands): 38 s on 4 vCPUs (Intel Xeon).", "Together these used 30 vCPU-minutes."]}}